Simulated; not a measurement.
{"material": "amorphous Ca₀.₈Ta₀.₂O₁.₃ on GaN", "family": "amorphous insulators on GaN and silicon carbide", "design": {"channel": "GaN", "host": "Ca", "guest": "Ta", "share": 0.2, "nitrogen": 0}, "what": "one periodic stack of amorphous Ca₀.₈Ta₀.₂O₁.₃ and GaN(0001), with two interfaces", "formula": "Ca40Ga120Ta10H18N120O74", "method": "Quenched from the melt with the learned potential PET-MAD, and partly relaxed in r²SCAN with the channel's inner planes held. The barriers use this stack's line-up, HSE06 edges for the channel, and dielectric-dependent PBE0 edges for the vibrating glass. The channel is two mirrored halves, whose backs are capped with hydrogen and face each other across a gap.", "check_against_measurements": {"summary": "Barriers for holes were compared with 18 photoemission values from three groups, mostly of simple oxides on GaN. A change of insulator within one group's values was 0.63 eV off, against 1.03 eV for predicting no change, but among the metal oxides alone it was hardly better than predicting no change. Barriers for electrons failed the same check (1.6 eV off, no better than no change), and oxynitrides, the interface's own dipole and the other properties are unchecked.", "properties": {"barrier for holes": {"bar": "missed, with an error in a change of 0.63 eV, where 0.5 was allowed and predicting no change gives 1.03", "least_change_taken_as_resolved": "0.65 eV"}}, "failed": {"barrier for electrons": "an error in a change of 1.63 eV, against a bar of 0.50 and 1.60 for predicting no change"}}, "known_limit": "Against 12 measured cases on GaN and SiC, ten of this method's conduction edges were within about 0.8 eV, as often high as low. MgO's was about 3 eV too low, and that of an oxide of Al and Ti 1.5 eV too high. So a change in the barrier for electrons between insulators was no better than predicting none.", "caveats": ["By our own rule, a cell is partly crystallised if its cations' strongest Bragg peak is over half a perfect crystal's. Glassy ones have 0.15 to 0.4 of it, and some lie between.", "The hybrid's gaps of these glasses can miss those of real films by about 2 eV either way. Silica's is 9.9 eV against a measured 8.9 (Afanas'ev and Stesmans, 2000), and MgO's barriers on GaN are 2.3 eV for holes and 0.1 for electrons, against a measured 1.2 and 2.8 (Supardan and colleagues, 2019)."], "quench_ps": 13.8, "partly_crystallised": false, "strongest_bragg_peak_of_the_cations": 0.416, "barriers_ev": {"electrons": 1.816, "holes": 0.518}, "r2scan_gap_at_one_k_point_ev": 1.549, "largest_force_left_ev_angstrom": 0.316, "structure_from_learned_potential": {"lattice_angstrom": [[9.567, 5.524, 0.0], [-9.567, 5.524, 0.0], [0.0, 0.0, 50.112]], "sites_fractional": [["Ga", 0.9999, 0.4979, 0.5631], ["Ga", 0.1596, 0.8296, 0.5522], ["Ga", 0.9996, 0.9938, 0.5604], ["Ga", 0.1594, 0.3272, 0.5631], ["Ga", 0.3333, 0.6759, 0.5586], ["Ga", 0.3362, 0.1672, 0.5626], ["Ga", 0.4964, 0.5154, 0.5633], ["Ga", 0.6775, 0.8417, 0.5613], ["Ga", 0.4776, 0.9715, 0.5589], ["Ga", 0.6667, 0.3215, 0.5573], ["Ga", 0.821, 0.653, 0.5634], ["Ga", 0.8262, 0.1761, 0.5598], ["N", 0.1606, 0.6623, 0.546], ["N", 0.3279, 0.9993, 0.5467], ["N", 0.1697, 0.1648, 0.5486], ["N", 0.3234, 0.4991, 0.5484], ["N", 0.5081, 0.828, 0.5453], ["N", 0.5021, 0.3395, 0.5505], ["N", 0.668, 0.6702, 0.548], ["N", 0.8401, 0.011, 0.5479], ["N", 0.6449, 0.147, 0.5461], ["N", 0.8316, 0.4928, 0.5483], ["N", 0.9875, 0.8197, 0.5463], ["N", 0.9996, 0.3358, 0.5476], ["Ga", 0.1655, 0.6635, 0.5071], ["Ga", 0.3348, 0.0024, 0.5072], ["Ga", 0.1671, 0.1669, 0.5092], ["Ga", 0.3317, 0.499, 0.5091], ["Ga", 0.502, 0.8326, 0.5072], ["Ga", 0.4997, 0.335, 0.5093], ["Ga", 0.6668, 0.6672, 0.5091], ["Ga", 0.8339, 0.0014, 0.5088], ["Ga", 0.6646, 0.1639, 0.5074], ["Ga", 0.8347, 0.5008, 0.5087], ["Ga", 0.9959, 0.8314, 0.5074], ["Ga", 0.001, 0.3342, 0.5088], ["N", 0.0, 0.5, 0.4953], ["N", 0.1667, 0.8333, 0.4953], ["N", 0.0, 0.0, 0.4953], ["N", 0.1667, 0.3333, 0.4953], ["N", 0.3333, 0.6667, 0.4953], ["N", 0.3333, 0.1667, 0.4953], ["N", 0.5, 0.5, 0.4953], ["N", 0.6667, 0.8333, 0.4953], ["N", 0.5, 0.0, 0.4953], ["N", 0.6667, 0.3333, 0.4953], ["N", 0.8333, 0.6667, 0.4953], ["N", 0.8333, 0.1667, 0.4953], ["Ga", 0.0, 0.5, 0.4562], ["Ga", 0.1667, 0.8333, 0.4562], ["Ga", 0.0, 0.0, 0.4562], ["Ga", 0.1667, 0.3333, 0.4562], ["Ga", 0.3333, 0.6667, 0.4562], ["Ga", 0.3333, 0.1667, 0.4562], ["Ga", 0.5, 0.5, 0.4562], ["Ga", 0.6667, 0.8333, 0.4562], ["Ga", 0.5, 0.0, 0.4562], ["Ga", 0.6667, 0.3333, 0.4562], ["Ga", 0.8333, 0.6667, 0.4562], ["Ga", 0.8333, 0.1667, 0.4562], ["N", 0.1667, 0.6667, 0.4435], ["N", 0.3333, 1.0, 0.4435], ["N", 0.1667, 0.1667, 0.4435], ["N", 0.3333, 0.5, 0.4435], ["N", 0.5, 0.8333, 0.4435], ["N", 0.5, 0.3333, 0.4435], ["N", 0.6667, 0.6667, 0.4435], ["N", 0.8333, 1.0, 0.4435], ["N", 0.6667, 0.1667, 0.4435], ["N", 0.8333, 0.5, 0.4435], ["N", 0.0, 0.8333, 0.4435], ["N", 1.0, 0.3333, 0.4435], ["Ga", 0.1667, 0.6667, 0.4044], ["Ga", 0.3333, 1.0, 0.4044], ["Ga", 0.1667, 0.1667, 0.4044], ["Ga", 0.3333, 0.5, 0.4044], ["Ga", 0.5, 0.8333, 0.4044], ["Ga", 0.5, 0.3333, 0.4044], ["Ga", 0.6667, 0.6667, 0.4044], ["Ga", 0.8333, 1.0, 0.4044], ["Ga", 0.6667, 0.1667, 0.4044], ["Ga", 0.8333, 0.5, 0.4044], ["Ga", 0.0, 0.8333, 0.4044], ["Ga", 1.0, 0.3333, 0.4044], ["N", 0.0, 0.5, 0.3916], ["N", 0.1667, 0.8333, 0.3916], ["N", 0.0, 0.0, 0.3916], ["N", 0.1667, 0.3333, 0.3916], ["N", 0.3333, 0.6667, 0.3916], ["N", 0.3333, 0.1667, 0.3916], ["N", 0.5, 0.5, 0.3916], ["N", 0.6667, 0.8333, 0.3916], ["N", 0.5, 0.0, 0.3916], ["N", 0.6667, 0.3333, 0.3916], ["N", 0.8333, 0.6667, 0.3916], ["N", 0.8333, 0.1667, 0.3916], ["Ga", 0.0, 0.5, 0.3526], ["Ga", 0.1667, 0.8333, 0.3526], ["Ga", 0.0, 0.0, 0.3526], ["Ga", 0.1667, 0.3333, 0.3526], ["Ga", 0.3333, 0.6667, 0.3526], ["Ga", 0.3333, 0.1667, 0.3526], ["Ga", 0.5, 0.5, 0.3526], ["Ga", 0.6667, 0.8333, 0.3526], ["Ga", 0.5, 0.0, 0.3526], ["Ga", 0.6667, 0.3333, 0.3526], ["Ga", 0.8333, 0.6667, 0.3526], ["Ga", 0.8333, 0.1667, 0.3526], ["N", 0.1667, 0.6667, 0.3398], ["N", 0.3333, 1.0, 0.3398], ["N", 0.1667, 0.1667, 0.3398], ["N", 0.3333, 0.5, 0.3398], ["N", 0.5, 0.8333, 0.3398], ["N", 0.5, 0.3333, 0.3398], ["N", 0.6667, 0.6667, 0.3398], ["N", 0.8333, 1.0, 0.3398], ["N", 0.6667, 0.1667, 0.3398], ["N", 0.8333, 0.5, 0.3398], ["N", 0.0, 0.8333, 0.3398], ["N", 1.0, 0.3333, 0.3398], ["H", 0.3333, 1.0, 0.3195], ["H", 0.1667, 0.1667, 0.3195], ["H", 0.3333, 0.5, 0.3195], ["H", 0.5, 0.8333, 0.3195], ["H", 0.6667, 0.6667, 0.3195], ["H", 0.6667, 0.1667, 0.3195], ["H", 0.8333, 0.5, 0.3195], ["H", 0.0, 0.8333, 0.3195], ["H", 1.0, 0.3333, 0.3195], ["Ga", 0.0076, 0.503, 0.9984], ["Ga", 0.1613, 0.8314, 0.9982], ["Ga", 0.0039, 0.0043, 0.9977], ["Ga", 0.1664, 0.3355, 0.0061], ["Ga", 0.3359, 0.6744, 0.9966], ["Ga", 0.338, 0.1671, 1.0], ["Ga", 0.4947, 0.4985, 0.9984], ["Ga", 0.6764, 0.8361, 0.9977], ["Ga", 0.4991, 0.998, 0.0073], ["Ga", 0.6628, 0.3339, 0.9964], ["Ga", 0.8309, 0.6652, 0.0077], ["Ga", 0.8274, 0.1663, 0.9964], ["N", 0.1702, 0.6717, 0.0124], ["N", 0.3291, 0.9951, 0.0134], ["N", 0.1706, 0.1688, 0.0127], ["N", 0.3313, 0.5062, 0.0126], ["N", 0.5077, 0.834, 0.0126], ["N", 0.501, 0.3356, 0.0125], ["N", 0.6625, 0.6642, 0.0132], ["N", 0.8384, 0.0059, 0.0115], ["N", 0.6649, 0.17, 0.0125], ["N", 0.8344, 0.4976, 0.0119], ["N", 0.9979, 0.836, 0.0131], ["N", 0.9951, 0.3297, 0.0124], ["Ga", 0.1678, 0.6676, 0.0509], ["Ga", 0.3311, 0.999, 0.0525], ["Ga", 0.167, 0.1656, 0.0522], ["Ga", 0.3346, 0.5026, 0.0519], ["Ga", 0.5009, 0.8311, 0.052], ["Ga", 0.5009, 0.334, 0.0511], ["Ga", 0.6641, 0.6665, 0.0524], ["Ga", 0.8342, 0.0012, 0.0505], ["Ga", 0.6687, 0.1692, 0.0519], ["Ga", 0.8334, 0.4973, 0.0518], ["Ga", 0.0018, 0.8357, 0.0523], ["Ga", 0.9976, 0.3325, 0.0518], ["N", 0.0, 0.5, 0.0646], ["N", 0.1667, 0.8333, 0.0646], ["N", 0.0, 0.0, 0.0646], ["N", 0.1667, 0.3333, 0.0646], ["N", 0.3333, 0.6667, 0.0646], ["N", 0.3333, 0.1667, 0.0646], ["N", 0.5, 0.5, 0.0646], ["N", 0.6667, 0.8333, 0.0646], ["N", 0.5, 0.0, 0.0646], ["N", 0.6667, 0.3333, 0.0646], ["N", 0.8333, 0.6667, 0.0646], ["N", 0.8333, 0.1667, 0.0646], ["Ga", 0.0, 0.5, 0.1037], ["Ga", 0.1667, 0.8333, 0.1037], ["Ga", 0.0, 0.0, 0.1037], ["Ga", 0.1667, 0.3333, 0.1037], ["Ga", 0.3333, 0.6667, 0.1037], ["Ga", 0.3333, 0.1667, 0.1037], ["Ga", 0.5, 0.5, 0.1037], ["Ga", 0.6667, 0.8333, 0.1037], ["Ga", 0.5, 0.0, 0.1037], ["Ga", 0.6667, 0.3333, 0.1037], ["Ga", 0.8333, 0.6667, 0.1037], ["Ga", 0.8333, 0.1667, 0.1037], ["N", 0.1667, 0.6667, 0.1164], ["N", 0.3333, 1.0, 0.1164], ["N", 0.1667, 0.1667, 0.1164], ["N", 0.3333, 0.5, 0.1164], ["N", 0.5, 0.8333, 0.1164], ["N", 0.5, 0.3333, 0.1164], ["N", 0.6667, 0.6667, 0.1164], ["N", 0.8333, 1.0, 0.1164], ["N", 0.6667, 0.1667, 0.1164], ["N", 0.8333, 0.5, 0.1164], ["N", 0.0, 0.8333, 0.1164], ["N", 1.0, 0.3333, 0.1164], ["Ga", 0.1667, 0.6667, 0.1555], ["Ga", 0.3333, 1.0, 0.1555], ["Ga", 0.1667, 0.1667, 0.1555], ["Ga", 0.3333, 0.5, 0.1555], ["Ga", 0.5, 0.8333, 0.1555], ["Ga", 0.5, 0.3333, 0.1555], ["Ga", 0.6667, 0.6667, 0.1555], ["Ga", 0.8333, 1.0, 0.1555], ["Ga", 0.6667, 0.1667, 0.1555], ["Ga", 0.8333, 0.5, 0.1555], ["Ga", 0.0, 0.8333, 0.1555], ["Ga", 1.0, 0.3333, 0.1555], ["N", 0.0, 0.5, 0.1683], ["N", 0.1667, 0.8333, 0.1683], ["N", 0.0, 0.0, 0.1683], ["N", 0.1667, 0.3333, 0.1683], ["N", 0.3333, 0.6667, 0.1683], ["N", 0.3333, 0.1667, 0.1683], ["N", 0.5, 0.5, 0.1683], ["N", 0.6667, 0.8333, 0.1683], ["N", 0.5, 0.0, 0.1683], ["N", 0.6667, 0.3333, 0.1683], ["N", 0.8333, 0.6667, 0.1683], ["N", 0.8333, 0.1667, 0.1683], ["Ga", 0.0, 0.5, 0.2073], ["Ga", 0.1667, 0.8333, 0.2073], ["Ga", 0.0, 0.0, 0.2073], ["Ga", 0.1667, 0.3333, 0.2073], ["Ga", 0.3333, 0.6667, 0.2073], ["Ga", 0.3333, 0.1667, 0.2073], ["Ga", 0.5, 0.5, 0.2073], ["Ga", 0.6667, 0.8333, 0.2073], ["Ga", 0.5, 0.0, 0.2073], ["Ga", 0.6667, 0.3333, 0.2073], ["Ga", 0.8333, 0.6667, 0.2073], ["Ga", 0.8333, 0.1667, 0.2073], ["N", 0.1667, 0.6667, 0.2201], ["N", 0.3333, 1.0, 0.2201], ["N", 0.1667, 0.1667, 0.2201], ["N", 0.3333, 0.5, 0.2201], ["N", 0.5, 0.8333, 0.2201], ["N", 0.5, 0.3333, 0.2201], ["N", 0.6667, 0.6667, 0.2201], ["N", 0.8333, 1.0, 0.2201], ["N", 0.6667, 0.1667, 0.2201], ["N", 0.8333, 0.5, 0.2201], ["N", 0.0, 0.8333, 0.2201], ["N", 1.0, 0.3333, 0.2201], ["H", 0.3333, 1.0, 0.2404], ["H", 0.1667, 0.1667, 0.2404], ["H", 0.3333, 0.5, 0.2404], ["H", 0.5, 0.8333, 0.2404], ["H", 0.6667, 0.6667, 0.2404], ["H", 0.6667, 0.1667, 0.2404], ["H", 0.8333, 0.5, 0.2404], ["H", 0.0, 0.8333, 0.2404], ["H", 1.0, 0.3333, 0.2404], ["O", 0.7898, 0.2527, 0.5902], ["Ta", 0.1768, 0.2259, 0.7314], ["O", 0.7288, 0.0623, 0.697], ["Ca", 0.5712, 0.5077, 0.6294], ["O", 0.1249, 0.8317, 0.9626], ["O", 0.4669, 0.495, 0.9634], ["Ca", 0.4308, 0.3015, 0.689], ["Ca", 0.2799, 0.2556, 0.8778], ["O", 0.1573, 0.6338, 0.7437], ["Ca", 0.7814, 0.0947, 0.6212], ["Ca", 0.6561, 0.8317, 0.6954], ["O", 0.6643, 0.9881, 0.9067], ["Ca", 0.1466, 0.7432, 0.8207], ["Ca", 0.9058, 0.7372, 0.9376], ["O", 0.7374, 0.7818, 0.8681], ["Ta", 0.0589, 0.7244, 0.7312], ["O", 0.9659, 0.6039, 0.9164], ["Ca", 0.8541, 0.3904, 0.9365], ["Ca", 0.2306, 0.9081, 0.8781], ["Ca", 0.1751, 0.0573, 0.8242], ["O", 0.9306, 0.5402, 0.7127], ["O", 0.6698, 0.6261, 0.7092], ["O", 0.9667, 0.7722, 0.7006], ["Ca", 0.5934, 0.2944, 0.863], ["O", 0.9989, 0.215, 0.7244], ["Ca", 0.1723, 0.491, 0.7766], ["O", 0.948, 0.1489, 0.9004], ["O", 0.0086, 0.7776, 0.7605], ["O", 0.629, 0.8428, 0.7429], ["Ta", 0.1981, 0.0248, 0.9378], ["O", 0.5336, 0.0174, 0.629], ["Ca", 0.9072, 0.1411, 0.8169], ["O", 0.0383, 0.0211, 0.9618], ["Ca", 0.4899, 0.769, 0.6157], ["O", 0.2468, 0.4185, 0.7405], ["O", 0.8683, 0.2878, 0.6489], ["O", 0.3889, 0.2819, 0.7348], ["O", 0.7007, 0.8879, 0.5973], ["O", 0.943, 0.9629, 0.8106], ["O", 0.0326, 0.5429, 0.5994], ["O", 0.9259, 0.3027, 0.782], ["O", 0.4039, 0.6793, 0.7713], ["O", 0.7547, 0.0655, 0.8536], ["O", 0.4995, 0.3947, 0.8904], ["O", 0.6897, 0.6254, 0.9207], ["Ca", 0.6708, 0.2002, 0.6748], ["Ca", 0.7482, 0.092, 0.7445], ["Ca", 0.6117, 0.3156, 0.7431], ["O", 0.12, 0.0915, 0.7577], ["Ta", 0.8068, 0.1709, 0.8848], ["O", 0.0467, 0.9234, 0.9118], ["Ca", 0.1775, 0.692, 0.9376], ["O", 0.226, 0.9577, 0.6377], ["Ca", 0.1847, 0.7556, 0.6168], ["O", 0.4054, 0.6671, 0.7028], ["O", 0.3568, 0.8201, 0.586], ["O", 0.7246, 0.5375, 0.8614], ["O", 0.3005, 0.9722, 0.7994], ["O", 0.1281, 0.2918, 0.5989], ["O", 0.3165, 0.9591, 0.9221], ["O", 0.1878, 0.6919, 0.863], ["Ca", 0.8358, 0.8196, 0.622], ["Ca", 0.8542, 0.0231, 0.9384], ["O", 0.4758, 0.634, 0.8898], ["O", 0.5515, 0.7135, 0.655], ["Ca", 0.564, 0.0762, 0.9332], ["O", 0.3561, 0.148, 0.5993], ["O", 0.6841, 0.7123, 0.7896], ["O", 0.4211, 0.1125, 0.6712], ["O", 0.1632, 0.4341, 0.6756], ["Ca", 0.1415, 0.4616, 0.8526], ["Ta", 0.4288, 0.1045, 0.6323], ["Ca", 0.135, 0.1138, 0.6198], ["O", 0.533, 0.0912, 0.7543], ["Ca", 0.4856, 0.5798, 0.7393], ["O", 0.3476, 0.1391, 0.9647], ["O", 0.9241, 0.3576, 0.8713], ["O", 0.3658, 0.7219, 0.9617], ["Ca", 0.2978, 0.0372, 0.7582], ["O", 0.6673, 0.3801, 0.6984], ["O", 0.7941, 0.1592, 0.9608], ["Ca", 0.0897, 0.4165, 0.6289], ["O", 0.7128, 0.8287, 0.9628], ["O", 0.2346, 0.8832, 0.7211], ["Ta", 0.7931, 0.5802, 0.6931], ["O", 0.2619, 0.193, 0.9202], ["O", 0.9314, 0.0294, 0.6448], ["Ca", 0.8258, 0.7324, 0.8288], ["O", 0.0343, 0.5047, 0.9635], ["Ca", 0.9514, 0.9703, 0.8733], ["Ca", 0.957, 0.17, 0.6787], ["Ta", 0.5804, 0.8009, 0.7888], ["O", 0.4801, 0.5711, 0.5968], ["O", 0.7816, 0.6084, 0.5991], ["O", 0.7016, 0.9991, 0.7877], ["Ta", 0.3578, 0.5802, 0.6683], ["O", 0.6896, 0.2398, 0.9018], ["O", 0.7759, 0.4413, 0.7712], ["O", 0.2817, 0.6443, 0.6403], ["Ca", 0.8079, 0.424, 0.6194], ["O", 0.1827, 0.1592, 0.6964], ["O", 0.0514, 0.8605, 0.8507], ["Ta", 0.6263, 0.5943, 0.886], ["O", 0.0081, 0.9421, 0.5943], ["O", 0.7088, 0.2799, 0.8208], ["O", 0.9095, 0.592, 0.8183], ["Ca", 0.5226, 0.6845, 0.9389], ["O", 0.7882, 0.5969, 0.6564], ["O", 0.3567, 0.127, 0.8578], ["O", 0.3978, 0.4364, 0.6608], ["O", 0.081, 0.5071, 0.8136], ["O", 0.5092, 0.8024, 0.8221], ["O", 0.6587, 0.3343, 0.9604], ["Ca", 0.8982, 0.8963, 0.77], ["Ca", 0.4002, 0.8182, 0.7362], ["Ca", 0.4857, 0.3488, 0.937], ["O", 0.5748, 0.2975, 0.6343], ["Ca", 0.5388, 0.0693, 0.8019], ["O", 0.1233, 0.2315, 0.845], ["Ca", 0.5722, 0.8431, 0.8674], ["Ca", 0.1804, 0.962, 0.6823], ["Ta", 0.861, 0.4185, 0.801], ["Ca", 0.9489, 0.5847, 0.872], ["Ca", 0.0806, 0.4493, 0.7151]]}, "structure_after_r2scan": {"lattice_angstrom": [[9.567, 5.524, 0.0], [-9.567, 5.524, 0.0], [0.0, 0.0, 50.112]], "sites_fractional": [["Ga", 0.0002, 0.5012, 0.5631], ["Ga", 0.1604, 0.831, 0.5527], ["Ga", 0.0018, 0.9953, 0.5604], ["Ga", 0.1579, 0.3273, 0.5628], ["Ga", 0.3344, 0.676, 0.5591], ["Ga", 0.3401, 0.17, 0.562], ["Ga", 0.4973, 0.5159, 0.5635], ["Ga", 0.6776, 0.8428, 0.5614], ["Ga", 0.4788, 0.9729, 0.5587], ["Ga", 0.6736, 0.3204, 0.5603], ["Ga", 0.8212, 0.654, 0.5629], ["Ga", 0.8242, 0.1782, 0.5583], ["N", 0.1629, 0.6643, 0.5462], ["N", 0.3288, 1.0, 0.5466], ["N", 0.1715, 0.1666, 0.5485], ["N", 0.3233, 0.4988, 0.5486], ["N", 0.5077, 0.828, 0.5454], ["N", 0.5076, 0.3414, 0.5508], ["N", 0.6679, 0.6718, 0.5479], ["N", 0.8414, 0.0126, 0.548], ["N", 0.6443, 0.1459, 0.5454], ["N", 0.8326, 0.495, 0.5481], ["N", 0.9888, 0.8217, 0.5463], ["N", 0.9988, 0.3373, 0.5475], ["Ga", 0.1657, 0.6638, 0.5074], ["Ga", 0.3348, 0.0024, 0.5073], ["Ga", 0.1676, 0.1674, 0.5092], ["Ga", 0.3318, 0.4991, 0.5093], ["Ga", 0.5021, 0.8327, 0.5074], ["Ga", 0.5019, 0.3359, 0.51], ["Ga", 0.6668, 0.6674, 0.5091], ["Ga", 0.8341, 0.0016, 0.5088], ["Ga", 0.6639, 0.1643, 0.5073], ["Ga", 0.8342, 0.5004, 0.5091], ["Ga", 0.996, 0.8313, 0.5075], ["Ga", 0.0012, 0.3349, 0.5087], ["N", 0.0, 0.5, 0.4953], ["N", 0.1667, 0.8333, 0.4953], ["N", 0.0, 0.0, 0.4953], ["N", 0.1667, 0.3333, 0.4953], ["N", 0.3333, 0.6667, 0.4953], ["N", 0.3333, 0.1667, 0.4953], ["N", 0.5, 0.5, 0.4953], ["N", 0.6667, 0.8333, 0.4953], ["N", 0.5, 0.0, 0.4953], ["N", 0.6667, 0.3333, 0.4953], ["N", 0.8333, 0.6667, 0.4953], ["N", 0.8333, 0.1667, 0.4953], ["Ga", 0.0, 0.5, 0.4562], ["Ga", 0.1667, 0.8333, 0.4562], ["Ga", 0.0, 0.0, 0.4562], ["Ga", 0.1667, 0.3333, 0.4562], ["Ga", 0.3333, 0.6667, 0.4562], ["Ga", 0.3333, 0.1667, 0.4562], ["Ga", 0.5, 0.5, 0.4562], ["Ga", 0.6667, 0.8333, 0.4562], ["Ga", 0.5, 0.0, 0.4562], ["Ga", 0.6667, 0.3333, 0.4562], ["Ga", 0.8333, 0.6667, 0.4562], ["Ga", 0.8333, 0.1667, 0.4562], ["N", 0.1667, 0.6667, 0.4435], ["N", 0.3333, 1.0, 0.4435], ["N", 0.1667, 0.1667, 0.4435], ["N", 0.3333, 0.5, 0.4435], ["N", 0.5, 0.8333, 0.4435], ["N", 0.5, 0.3333, 0.4435], ["N", 0.6667, 0.6667, 0.4435], ["N", 0.8333, 1.0, 0.4435], ["N", 0.6667, 0.1667, 0.4435], ["N", 0.8333, 0.5, 0.4435], ["N", 0.0, 0.8333, 0.4435], ["N", 1.0, 0.3333, 0.4435], ["Ga", 0.1667, 0.6667, 0.4044], ["Ga", 0.3333, 1.0, 0.4044], ["Ga", 0.1667, 0.1667, 0.4044], ["Ga", 0.3333, 0.5, 0.4044], ["Ga", 0.5, 0.8333, 0.4044], ["Ga", 0.5, 0.3333, 0.4044], ["Ga", 0.6667, 0.6667, 0.4044], ["Ga", 0.8333, 1.0, 0.4044], ["Ga", 0.6667, 0.1667, 0.4044], ["Ga", 0.8333, 0.5, 0.4044], ["Ga", 0.0, 0.8333, 0.4044], ["Ga", 1.0, 0.3333, 0.4044], ["N", 0.0, 0.5, 0.3916], ["N", 0.1667, 0.8333, 0.3916], ["N", 0.0, 0.0, 0.3916], ["N", 0.1667, 0.3333, 0.3916], ["N", 0.3333, 0.6667, 0.3916], ["N", 0.3333, 0.1667, 0.3916], ["N", 0.5, 0.5, 0.3916], ["N", 0.6667, 0.8333, 0.3916], ["N", 0.5, 0.0, 0.3916], ["N", 0.6667, 0.3333, 0.3916], ["N", 0.8333, 0.6667, 0.3916], ["N", 0.8333, 0.1667, 0.3916], ["Ga", 0.0, 0.5, 0.3526], ["Ga", 0.1667, 0.8333, 0.3526], ["Ga", 0.0, 0.0, 0.3526], ["Ga", 0.1667, 0.3333, 0.3526], ["Ga", 0.3333, 0.6667, 0.3526], ["Ga", 0.3333, 0.1667, 0.3526], ["Ga", 0.5, 0.5, 0.3526], ["Ga", 0.6667, 0.8333, 0.3526], ["Ga", 0.5, 0.0, 0.3526], ["Ga", 0.6667, 0.3333, 0.3526], ["Ga", 0.8333, 0.6667, 0.3526], ["Ga", 0.8333, 0.1667, 0.3526], ["N", 0.1667, 0.6667, 0.3398], ["N", 0.3333, 1.0, 0.3398], ["N", 0.1667, 0.1667, 0.3398], ["N", 0.3333, 0.5, 0.3398], ["N", 0.5, 0.8333, 0.3398], ["N", 0.5, 0.3333, 0.3398], ["N", 0.6667, 0.6667, 0.3398], ["N", 0.8333, 1.0, 0.3398], ["N", 0.6667, 0.1667, 0.3398], ["N", 0.8333, 0.5, 0.3398], ["N", 0.0, 0.8333, 0.3398], ["N", 1.0, 0.3333, 0.3398], ["H", 0.3333, 1.0, 0.3195], ["H", 0.1667, 0.1667, 0.3195], ["H", 0.3333, 0.5, 0.3195], ["H", 0.5, 0.8333, 0.3195], ["H", 0.6667, 0.6667, 0.3195], ["H", 0.6667, 0.1667, 0.3195], ["H", 0.8333, 0.5, 0.3195], ["H", 0.0, 0.8333, 0.3195], ["H", 1.0, 0.3333, 0.3195], ["Ga", 0.0101, 0.5026, 0.9982], ["Ga", 0.1621, 0.8312, 0.9983], ["Ga", 0.0082, 0.0059, 0.998], ["Ga", 0.1677, 0.3359, 0.0053], ["Ga", 0.3399, 0.6759, 0.9962], ["Ga", 0.3401, 0.1668, 0.9996], ["Ga", 0.4978, 0.4985, 0.9979], ["Ga", 0.6796, 0.8355, 0.9985], ["Ga", 0.5005, 0.9993, 0.0066], ["Ga", 0.6688, 0.3379, 0.9969], ["Ga", 0.8329, 0.6671, 0.0071], ["Ga", 0.8279, 0.1638, 0.9963], ["N", 0.1731, 0.6718, 0.0121], ["N", 0.3302, 0.9948, 0.0134], ["N", 0.1744, 0.1709, 0.0128], ["N", 0.3339, 0.5062, 0.012], ["N", 0.5104, 0.8359, 0.0125], ["N", 0.5033, 0.3356, 0.0123], ["N", 0.6636, 0.663, 0.0136], ["N", 0.8415, 0.0059, 0.0118], ["N", 0.667, 0.1706, 0.0123], ["N", 0.8395, 0.5013, 0.0121], ["N", 0.0002, 0.8371, 0.0132], ["N", 0.996, 0.3286, 0.0123], ["Ga", 0.1681, 0.6677, 0.0507], ["Ga", 0.3313, 0.999, 0.0523], ["Ga", 0.1676, 0.1662, 0.0519], ["Ga", 0.3348, 0.5026, 0.0514], ["Ga", 0.5011, 0.8316, 0.0517], ["Ga", 0.5009, 0.3341, 0.0509], ["Ga", 0.6643, 0.666, 0.0523], ["Ga", 0.8348, 0.0015, 0.0506], ["Ga", 0.6687, 0.1692, 0.0516], ["Ga", 0.8341, 0.4981, 0.0517], ["Ga", 0.0018, 0.8357, 0.0522], ["Ga", 0.9977, 0.3321, 0.0515], ["N", 0.0, 0.5, 0.0646], ["N", 0.1667, 0.8333, 0.0646], ["N", 0.0, 0.0, 0.0646], ["N", 0.1667, 0.3333, 0.0646], ["N", 0.3333, 0.6667, 0.0646], ["N", 0.3333, 0.1667, 0.0646], ["N", 0.5, 0.5, 0.0646], ["N", 0.6667, 0.8333, 0.0646], ["N", 0.5, 0.0, 0.0646], ["N", 0.6667, 0.3333, 0.0646], ["N", 0.8333, 0.6667, 0.0646], ["N", 0.8333, 0.1667, 0.0646], ["Ga", 0.0, 0.5, 0.1037], ["Ga", 0.1667, 0.8333, 0.1037], ["Ga", 0.0, 0.0, 0.1037], ["Ga", 0.1667, 0.3333, 0.1037], ["Ga", 0.3333, 0.6667, 0.1037], ["Ga", 0.3333, 0.1667, 0.1037], ["Ga", 0.5, 0.5, 0.1037], ["Ga", 0.6667, 0.8333, 0.1037], ["Ga", 0.5, 0.0, 0.1037], ["Ga", 0.6667, 0.3333, 0.1037], ["Ga", 0.8333, 0.6667, 0.1037], ["Ga", 0.8333, 0.1667, 0.1037], ["N", 0.1667, 0.6667, 0.1164], ["N", 0.3333, 1.0, 0.1164], ["N", 0.1667, 0.1667, 0.1164], ["N", 0.3333, 0.5, 0.1164], ["N", 0.5, 0.8333, 0.1164], ["N", 0.5, 0.3333, 0.1164], ["N", 0.6667, 0.6667, 0.1164], ["N", 0.8333, 1.0, 0.1164], ["N", 0.6667, 0.1667, 0.1164], ["N", 0.8333, 0.5, 0.1164], ["N", 0.0, 0.8333, 0.1164], ["N", 1.0, 0.3333, 0.1164], ["Ga", 0.1667, 0.6667, 0.1555], ["Ga", 0.3333, 1.0, 0.1555], ["Ga", 0.1667, 0.1667, 0.1555], ["Ga", 0.3333, 0.5, 0.1555], ["Ga", 0.5, 0.8333, 0.1555], ["Ga", 0.5, 0.3333, 0.1555], ["Ga", 0.6667, 0.6667, 0.1555], ["Ga", 0.8333, 1.0, 0.1555], ["Ga", 0.6667, 0.1667, 0.1555], ["Ga", 0.8333, 0.5, 0.1555], ["Ga", 0.0, 0.8333, 0.1555], ["Ga", 1.0, 0.3333, 0.1555], ["N", 0.0, 0.5, 0.1683], ["N", 0.1667, 0.8333, 0.1683], ["N", 0.0, 0.0, 0.1683], ["N", 0.1667, 0.3333, 0.1683], ["N", 0.3333, 0.6667, 0.1683], ["N", 0.3333, 0.1667, 0.1683], ["N", 0.5, 0.5, 0.1683], ["N", 0.6667, 0.8333, 0.1683], ["N", 0.5, 0.0, 0.1683], ["N", 0.6667, 0.3333, 0.1683], ["N", 0.8333, 0.6667, 0.1683], ["N", 0.8333, 0.1667, 0.1683], ["Ga", 0.0, 0.5, 0.2073], ["Ga", 0.1667, 0.8333, 0.2073], ["Ga", 0.0, 0.0, 0.2073], ["Ga", 0.1667, 0.3333, 0.2073], ["Ga", 0.3333, 0.6667, 0.2073], ["Ga", 0.3333, 0.1667, 0.2073], ["Ga", 0.5, 0.5, 0.2073], ["Ga", 0.6667, 0.8333, 0.2073], ["Ga", 0.5, 0.0, 0.2073], ["Ga", 0.6667, 0.3333, 0.2073], ["Ga", 0.8333, 0.6667, 0.2073], ["Ga", 0.8333, 0.1667, 0.2073], ["N", 0.1667, 0.6667, 0.2201], ["N", 0.3333, 1.0, 0.2201], ["N", 0.1667, 0.1667, 0.2201], ["N", 0.3333, 0.5, 0.2201], ["N", 0.5, 0.8333, 0.2201], ["N", 0.5, 0.3333, 0.2201], ["N", 0.6667, 0.6667, 0.2201], ["N", 0.8333, 1.0, 0.2201], ["N", 0.6667, 0.1667, 0.2201], ["N", 0.8333, 0.5, 0.2201], ["N", 0.0, 0.8333, 0.2201], ["N", 1.0, 0.3333, 0.2201], ["H", 0.3333, 1.0, 0.2404], ["H", 0.1667, 0.1667, 0.2404], ["H", 0.3333, 0.5, 0.2404], ["H", 0.5, 0.8333, 0.2404], ["H", 0.6667, 0.6667, 0.2404], ["H", 0.6667, 0.1667, 0.2404], ["H", 0.8333, 0.5, 0.2404], ["H", 0.0, 0.8333, 0.2404], ["H", 1.0, 0.3333, 0.2404], ["O", 0.7781, 0.2706, 0.5879], ["Ta", 0.1986, 0.2403, 0.7317], ["O", 0.7441, 0.0705, 0.6949], ["Ca", 0.5723, 0.5226, 0.6303], ["O", 0.1213, 0.8255, 0.9627], ["O", 0.4799, 0.4962, 0.9625], ["Ca", 0.446, 0.312, 0.6874], ["Ca", 0.326, 0.2766, 0.8778], ["O", 0.1705, 0.6489, 0.745], ["Ca", 0.7975, 0.1111, 0.6195], ["Ca", 0.6598, 0.8343, 0.6942], ["O", 0.6666, 0.9643, 0.9058], ["Ca", 0.1837, 0.7648, 0.8221], ["Ca", 0.9016, 0.7227, 0.9354], ["O", 0.7543, 0.7749, 0.8618], ["Ta", 0.0732, 0.7374, 0.7308], ["O", 0.9717, 0.5952, 0.9156], ["Ca", 0.8616, 0.3789, 0.936], ["Ca", 0.2592, 0.9125, 0.8783], ["Ca", 0.2056, 0.0702, 0.826], ["O", 0.9251, 0.5467, 0.7184], ["O", 0.684, 0.6375, 0.7081], ["O", 0.9889, 0.7739, 0.6978], ["Ca", 0.6269, 0.2915, 0.8649], ["O", 0.0102, 0.2033, 0.725], ["Ca", 0.1959, 0.5121, 0.778], ["O", 0.9566, 0.1414, 0.9031], ["O", 0.0333, 0.813, 0.759], ["O", 0.6337, 0.8563, 0.742], ["Ta", 0.2001, 0.0194, 0.9375], ["O", 0.5497, 0.0337, 0.6281], ["Ca", 0.9323, 0.1627, 0.8202], ["O", 0.0529, 0.0316, 0.9625], ["Ca", 0.4948, 0.7791, 0.6167], ["O", 0.2467, 0.4259, 0.7416], ["O", 0.876, 0.2983, 0.647], ["O", 0.4163, 0.3222, 0.7327], ["O", 0.7049, 0.8942, 0.5972], ["O", 0.9765, 0.9792, 0.8155], ["O", 0.0364, 0.5487, 0.5993], ["O", 0.939, 0.362, 0.7662], ["O", 0.4281, 0.6814, 0.7712], ["O", 0.7837, 0.0544, 0.855], ["O", 0.5471, 0.3969, 0.8934], ["O", 0.7015, 0.6657, 0.9146], ["Ca", 0.6801, 0.2045, 0.6734], ["Ca", 0.7654, 0.1034, 0.7415], ["Ca", 0.6267, 0.324, 0.7436], ["O", 0.1623, 0.1225, 0.7607], ["Ta", 0.8161, 0.1554, 0.8866], ["O", 0.0475, 0.9196, 0.913], ["Ca", 0.1807, 0.6897, 0.9384], ["O", 0.2376, 0.968, 0.6371], ["Ca", 0.1869, 0.762, 0.6174], ["O", 0.4191, 0.6736, 0.7031], ["O", 0.3575, 0.8212, 0.5865], ["O", 0.7508, 0.5323, 0.8581], ["O", 0.3168, 0.9781, 0.8004], ["O", 0.1163, 0.2902, 0.5984], ["O", 0.3162, 0.9459, 0.923], ["O", 0.2137, 0.6866, 0.8622], ["Ca", 0.8435, 0.8298, 0.6216], ["Ca", 0.8624, 0.009, 0.9388], ["O", 0.4745, 0.584, 0.8718], ["O", 0.5532, 0.7119, 0.6548], ["Ca", 0.5642, 0.0471, 0.9323], ["O", 0.3626, 0.1549, 0.5986], ["O", 0.7164, 0.7393, 0.7893], ["O", 0.4336, 0.119, 0.6705], ["O", 0.1625, 0.4446, 0.6792], ["Ca", 0.1562, 0.4434, 0.8545], ["Ta", 0.4388, 0.1148, 0.6316], ["Ca", 0.1442, 0.1223, 0.6193], ["O", 0.5442, 0.0928, 0.7545], ["Ca", 0.4873, 0.5698, 0.7386], ["O", 0.3557, 0.1357, 0.9647], ["O", 0.9302, 0.345, 0.8739], ["O", 0.377, 0.7264, 0.9613], ["Ca", 0.3088, 0.0335, 0.7592], ["O", 0.681, 0.3857, 0.6974], ["O", 0.7899, 0.1441, 0.9607], ["Ca", 0.0958, 0.4257, 0.6291], ["O", 0.7228, 0.8199, 0.9643], ["O", 0.2515, 0.8916, 0.7203], ["Ta", 0.8052, 0.5868, 0.6931], ["O", 0.2765, 0.1859, 0.9187], ["O", 0.9409, 0.0433, 0.6434], ["Ca", 0.858, 0.7316, 0.8254], ["O", 0.0421, 0.4975, 0.9636], ["Ca", 0.9701, 0.9775, 0.8693], ["Ca", 0.9719, 0.1788, 0.6788], ["Ta", 0.6177, 0.8282, 0.7829], ["O", 0.4799, 0.5778, 0.5965], ["O", 0.7838, 0.6176, 0.5988], ["O", 0.7745, 0.0213, 0.7823], ["Ta", 0.3533, 0.581, 0.6696], ["O", 0.6944, 0.2183, 0.9036], ["O", 0.7251, 0.4183, 0.7807], ["O", 0.2835, 0.6514, 0.6415], ["Ca", 0.8125, 0.4414, 0.6204], ["O", 0.204, 0.1663, 0.6972], ["O", 0.0811, 0.8557, 0.8506], ["Ta", 0.645, 0.5915, 0.8802], ["O", 0.0178, 0.9473, 0.5942], ["O", 0.7593, 0.2612, 0.8201], ["O", 0.9606, 0.5992, 0.8125], ["Ca", 0.5391, 0.6889, 0.9393], ["O", 0.7994, 0.5983, 0.6561], ["O", 0.3907, 0.1318, 0.8585], ["O", 0.3891, 0.4362, 0.6602], ["O", 0.0656, 0.4226, 0.8142], ["O", 0.5448, 0.8667, 0.8143], ["O", 0.6814, 0.3559, 0.9612], ["Ca", 0.9396, 0.9441, 0.7737], ["Ca", 0.406, 0.817, 0.736], ["Ca", 0.4962, 0.3386, 0.938], ["O", 0.5754, 0.3103, 0.6345], ["Ca", 0.5561, 0.0765, 0.8018], ["O", 0.1445, 0.223, 0.8504], ["Ca", 0.5884, 0.8327, 0.8589], ["Ca", 0.1991, 0.9705, 0.682], ["Ta", 0.8738, 0.4148, 0.7978], ["Ca", 0.9748, 0.5834, 0.8715], ["Ca", 0.0557, 0.4345, 0.723]]}, "definitions": "The barrier for holes is the channel's valence edge less the insulator's, and that for electrons is the insulator's conduction edge less the channel's. By our own rule, the glass's valence edge passes over one filled level for every 20 anions, which in oxides usually puts it 0.2 to 0.7 eV under the highest, and with nitrogen can put it further. Its conduction edge passes over up to as many empty levels that are spread over fewer than ten atoms.", "run_times": ["r²SCAN and HSE06 on the channel's crystal (4 atoms): 11 s on 16 vCPUs (Intel Xeon).", "melt, quench and vibrations of the glass with PET-MAD, 6 runs (115 atoms): 1,773 to 2,283 s each on 4 vCPUs (AMD EPYC).", "r²SCAN relaxation of the glass in the DFT code, 6 runs (115 atoms): 332 to 1,734 s each on 16 vCPUs (Intel Xeon).", "levels of the glass in the DFT code, once with HSE06 and twice with dielectric-dependent PBE0, 6 runs (115 atoms): 503 to 662 s each on 16 vCPUs (Intel Xeon).", "melt and quench of the insulator on the channel with PET-MAD, 10 runs (292 atoms): 1,267 to 3,493 s each on 16 vCPUs (AMD EPYC, Intel Xeon).", "r²SCAN relaxation of the stack in the DFT code, 10 runs (382 atoms): 546 to 2,180 s each on 16 vCPUs (Intel Xeon)."]}